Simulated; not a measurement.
{"formula": "Ti3WN4", "space_group": "Pm-3m", "property": "barrier to an atom's migration", "of": {"atom": "N", "mechanism": "vacancy", "path": "the easiest"}, "method": {"name": "a search for hops in the learned potential PET-MAD, which gave no path to be calculated in r²SCAN", "program": "UPET 0.3.1 and ASE 3.30", "known_error": "Nonmetals' vacancies in metals weren't tested against measurements, but plain r²SCAN missed 15 measured barriers of other vacancies by 0.12 eV on average."}, "notes": ["Within one search, any second potential only recalculates the energies, with no atom moved, and its figures aren't given here.", "The values leave out spin–orbit coupling."], "structure": {"cell": {"a": 4.253}, "sites": [["Ti", "3c", 0, 0.5, 0.5], ["W", "1a", 0, 0, 0], ["N", "1b", 0.5, 0.5, 0.5], ["N", "3d", 0.5, 0, 0]], "relaxed_in": "r²SCAN", "starting_structure": "an ordered model of a disordered alloy, made by putting other elements into a structure from the Materials Project or the Crystallography Open Database and relaxing it with the learned potential PET-OMat"}, "values": {"barrier_eV": null}, "ground_state": {"method": "r²SCAN", "program": "dft", "energy_above_hull_meV_per_atom": 138, "magnetic_order": "none"}, "notes_on_the_results": {"notes": ["No barrier is given, since the perfect crystal is unstable in the learned potential PET-MAD: relaxed from small random shifts, its atoms end up to 0.2 Å from their sites, and its energy falls by 21 meV per atom, which is too far for the search to follow hops between those sites. That rests on structures that the potential relaxed and DFT didn't."]}, "run_times": {"this_property": ["The learned potential PET-MAD, relaxations and nudged elastic bands for a vacancy's hops, unfinished (63 atoms): 22 s on 16 vCPUs (Intel Xeon)."]}}